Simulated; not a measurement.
{"series": "Sn adatoms on faces of Fe", "what_changes": "the face", "about": "These values are gathered from the members' own records, and the series may have further members that aren't given here. A pair of members is compared in the methods that have both. The methods disagree on it if two put it in opposite orders, each by more than any stated margin, and it's otherwise too close to tell if one is within that margin. Signs are counted likewise. A percentage is null where the mean size is within the margin. Agreement between methods doesn't show that they're right.", "quantities": [{"quantity": "barrier for hopping, in the easiest direction, in eV", "methods_and_checks": ["Plane-wave PAW in the DFT code. Sites and paths were searched on a learned potential that was corrected to each member's first method, and were converged in every semilocal one, while any hybrid's values are single points. A barrier for hopping is the highest saddle on the lowest route that was found from the adatom's lowest site to a copy of it, less that site's energy. On flat faces, mostly of metals, r²SCAN+rVV10's barriers have a median error of 26% against 87 measurements, which misses our mark of 20%."], "members": [{"member": "Fe(100)", "RPBE": 0.663, "r²SCAN+rVV10": 0.962}, {"member": "Fe(110)", "RPBE": 0.142, "r²SCAN+rVV10": 0.193}], "agreement": {"margin": 0.02, "r²SCAN+rVV10 against RPBE": {"on_each_member's_sign": {"agree": 2, "disagree": 0}, "on_each_pair's_order": {"agree": 1, "disagree": 0}, "mean_difference": 0.175, "mean_absolute_difference_as_percent_of_the_mean_size": 43.5, "mean_absolute_difference_in_changes_between_members_as_percent_of_their_mean_size": 47.6}}}, {"quantity": "adsorption energy, in eV", "methods_and_checks": ["Plane-wave PAW in the DFT code. Sites and paths were searched on a learned potential that was corrected to each member's first method, and were converged in every semilocal one, while any hybrid's values are single points. An adsorption energy is from the clean slab and the free atom, and is negative where the atom binds. Against 26 measured adsorption energies of metal atoms, nearly all on metals, r²SCAN+rVV10's median error is 26% (0.53 eV; always guessing the measured median gives 15%), and it binds too strongly in 21. That misses our mark of 10%."], "members": [{"member": "Fe(100)", "RPBE": -3.672, "r²SCAN+rVV10": -4.484}, {"member": "Fe(110)", "RPBE": -3.751, "r²SCAN+rVV10": -4.513}], "agreement": {"margin": 0.02, "r²SCAN+rVV10 against RPBE": {"on_each_member's_sign": {"agree": 2, "disagree": 0}, "on_each_pair's_order": {"agree": 1, "disagree": 0}, "mean_difference": -0.787, "mean_absolute_difference_as_percent_of_the_mean_size": 21.2, "mean_absolute_difference_in_changes_between_members_as_percent_of_their_mean_size": 63.3}}}]}